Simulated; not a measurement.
{"formula": "IrSbS", "space_group": "Pbca", "property": "Mössbauer parameters", "of": {"nucleus": "193Ir"}, "method": {"name": "r²SCAN", "program": "dft", "known_error": "These runs use's own PAW data, which differ from the ground state's."}, "notes": ["Spin–orbit coupling is left out, which can move the gradients at and beside Ir and Sb. In our tests it moved some heavy elements' by next to nothing, and Bi's in Bi₂Se₃ by over half.", "The remaining notes are on the crystal's structure and ground state.", "The gap in r²SCAN is typically 20 to 30% too narrow, by our tests."], "structure": {"cell": {"a": 6.074, "b": 6.159, "c": 12.189}, "sites": [["Ir", "8c", 0.0102, 0.1755, 0.1202], ["Sb", "8c", 0.118, 0.061, 0.3203], ["S", "8c", 0.1226, 0.6905, 0.5675]], "relaxed_in": "r²SCAN", "starting_structure": "a guess, made by putting other elements into another crystal's structure, and relaxing or resizing it with learned potentials"}, "values": {"sites": {"Ir": {"isomer_shift_mm_per_s": -0.64, "quadrupole_splitting_mm_per_s": -1.07, "Vzz_1e21_V_per_m2": -6.88, "asymmetry": 0.23, "Vzz_axis": "at 44° to its shortest bond (to S)"}}}, "ground_state": {"method": "r²SCAN", "program": "dft", "energy_above_hull_meV_per_atom": 0, "magnetic_order": "none"}, "notes_on_the_results": {"notes": ["The parameters are for atoms at rest. Velocities are for the γ ray of 73 keV. The splitting has the sign of eQVzz, for the ground level's tabulated quadrupole moment Q of +751 mb (Stone, IAEA, INDC(NDS)-0833, 2021).", "By Löwdin's projections in the DFT code, Ir's d orbitals hold 8.06 electrons, and dxy + dx²−y² − (dxz + dyz)/2 − dz² is −0.08, with z along the axis of Vzz. These counts move charge from anions to cations, so they compare only between sites with like neighbours, and to about 0.03 electron. A positive imbalance makes Vzz more positive, but uneven p orbitals, which aren't counted, often outweigh it.", "The isomer shift is against Ir metal, from the density at the nucleus by a straight line that is fitted to the measured shifts of 7 sites. So few sites make the known error itself unsure, and five of them are complex ions, which we calculated in salts of our own choice."]}, "run_times": {"this_property": ["r²SCAN single point with electric field gradients (24 atoms, 100 k-points): 57 s on 4 vCPUs (Intel Xeon).", "r²SCAN single point (24 atoms, 100 k-points): 49 s on 16 vCPUs (Intel Xeon).", "Together these used 17 vCPU-minutes."]}}